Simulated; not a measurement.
{"formula": "ErPO4", "space_group": "I4_1/amd", "property": "the optical frequencies, with the atoms that move in each", "method": {"name": "lattice dynamics at Γ, starting from the crystal as relaxed in RPBE", "program": "our DFT code", "run_in": "RPBE", "as_run": ["Our DFT code calculated the vibrations at Γ by perturbation theory in RPBE, for the relaxed crystal."], "in_general": "The harmonic frequencies at the zone centre of the primitive cell are calculated in the ground state's own method and magnetic order, for a metal or an insulator. They leave out the longitudinal shift, anharmonicity and the rest of the zone, so they can't show that a crystal is stable. Against 15 or more crystals' measurements, r²SCAN's and HSE06's highest frequency was typically 2 or 3% off, more if soft. Our DFT code gives the force constants, or VASP the forces on displaced atoms, from which our own scripts take them. The scripts impose the crystal's symmetry and the acoustic sum rule, and find the modes.", "caveats": ["Our PAW files hold the 4f electrons of Er in the core, as those of a trivalent ion, so its 4f moments and levels are left out unless a method treats that shell by name."]}, "notes": ["Our DFT code calculated the vibrations at Γ by perturbation theory in RPBE, for the relaxed crystal."], "structure": {"origin_choice": 2, "cell": {"a": 7.008, "c": 6.045}, "sites": [["Er", "4a", 0, 0.75, 0.125], ["P", "4b", 0, 0.25, 0.375], ["O", "16h", 0, 0.0762, 0.2127]], "relaxed_in": "RPBE", "starting_structure": "a measured one from the Crystallography Open Database"}, "values": {"lowest_optical_vibration_at_Γ_in_cm⁻¹": 122, "highest_vibration_at_Γ_without_the_longitudinal_shift_in_cm⁻¹": 996}, "notes_on_the_results": {"notes": ["Optical vibrations at Γ in cm⁻¹, each with the element that has the largest share of its kinetic energy: 122 (×2, 89% Er), 127 (96% Er), 129 (100% O), 169 (×2, 46% O), 179 (×2, 80% O), 226 (100% O), 242 (55% O), 262 (×2, 76% O), 289 (68% O), 311 (100% O), 315 (×2, 98% O), 396 (100% O), 462 (100% O), 489 (×2, 74% O), 529 (100% O), 545 (×2, 81% O), 596 (67% O), 619 (71% O), 919 (100% O), 926 (×2, 57% O), 934 (100% O), 958 (×2, 58% O), 996 (53% O), 996 (59% O). In a polar crystal these are the transverse frequencies.", "Each element's frequency in cm⁻¹, if one of its atoms moved in every primitive cell, all in step, with the other atoms held, as a root mean square over sites and directions: Er 135, P 697 and O 559. The root mean square of all the frequencies at Γ, with the three acoustic ones as zero, is 541 cm⁻¹."]}, "run_times": {"this_calculation": ["Our DFT code, RPBE DFPT Γ-point phonons with their ground state (12 atoms, 4×4×4 k-mesh): 73 s on 4 vCPUs (Intel Xeon)."]}}